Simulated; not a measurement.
{"formula": "Au2S", "space_group": "P4/nmm", "property": "plasma frequency and Fermi velocity", "method": {"name": "r²SCAN+rVV10", "program": "The DFT code and BoltzTraP2 26.3.1", "known_error": "In our tests on 28 metals, its plasma frequencies missed the measured ones by 13% in the median and were mostly too high, most of all in the magnets Fe and FeSn, at 1.7 and 2.6 times the measured."}, "caution": "Some of these results are doubtful; see the notes after them.", "structure": {"origin_choice": 2, "cell": {"a": 5.739, "c": 4.095}, "sites": [["Au", "4d", 0, 0, 0], ["S", "2c", 0.25, 0.25, 0.3104]], "relaxed_in": "r²SCAN+rVV10", "starting_structure": "a guess, made by putting other elements into another crystal's structure, and relaxing or resizing it with learned potentials"}, "values": {"plasma_frequency_eV": null, "rms_fermi_velocity_1e5_m_per_s": null, "resistivity_times_mean_free_path_1e-16_ohm_m2": null}, "ground_state": {"method": "r²SCAN+rVV10", "program": "dft", "energy_above_hull_meV_per_atom": 124, "magnetic_order": "none"}, "notes_on_the_results": {"notes": ["BoltzTraP2 interpolated the bands from 8487 irreducible k-points. The sums over the Fermi surface are at 300 K, without spin–orbit coupling. The plasma frequency is Drude's, unscreened. All electrons are taken to have one mean free path λ, which isn't calculated. Correlations that make electrons heavier are left out. The figures below failed a check, so they are only a guide, and aren't given as values.", "The plasma frequency is 0.31 eV in the ab plane and 0.10 along c, with a root mean square of 0.26. The root-mean-square velocity is 3.66 × 10⁵ m/s. On their own k-mesh, these sums have 0.004 states per eV and atom at the Fermi level.", "The resistivity times λ is 2500 × 10⁻¹⁶ Ω m² in the ab plane and 9600 along c, with a harmonic mean of 3300. A product of over 999 isn't given as a value, since it is only rough, and the k-mesh's noise can make it far too low.", "With under 0.02 states per eV and atom at the Fermi level the sums are unsure, since the k-meshes may miss or misjudge such small pockets of carriers. The valence and conduction bands overlap by next to nothing, if at all, so the number of carriers depends strongly on the temperature.", "A plasma frequency under 0.2 eV may be mostly the k-mesh's noise.", "The remaining notes are on the crystal's structure and ground state.", "The crystal's relaxation moved far from the starting structure.", "The crystal's relaxation began in space group P2_1/m with 6 atoms in the primitive cell, and ended within 0.03 Å of the higher symmetry of space group P4/nmm.", "Another structure of this formula, a measured one (COD 1510461) in space group Pn-3m, lies 97 meV per atom below the crystal.", "The ground state's bands, in r²SCAN+rVV10, touch or overlap only slightly, and that functional can close a real gap."]}, "run_times": {"this_property": ["r²SCAN+rVV10 single point with band energies, 15 runs (6 atoms, 320 k-points): from 8 s (bands at 401 k-points) to 49 s (bands at 1,414 k-points) on 16 vCPUs (Intel Xeon), summing to 5.2 min.", "BoltzTraP2, band interpolation and Boltzmann transport, 4 runs (6 atoms, 3 bands): from 2 s (166 irreducible k-points) to 44 s (3,010 irreducible k-points) on 4 vCPUs (AMD EPYC), summing to 53 s.", "BoltzTraP2, band interpolation and Boltzmann transport (6 atoms, 3 bands, 8,487 irreducible k-points): 2.7 min on 32 vCPUs (Intel Xeon).", "Together these used 2.9 vCPU-hours."]}}